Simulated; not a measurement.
{"formula": "Ni4GeSi3", "space_group": "P2_1/m", "property": "vacancy", "of": {"defect": "Ni vacancy", "site": ["Ni", "2e", 0.0125, 0.25, 0.592], "charge": 0}, "method": {"name": "r²SCAN supercell, relaxed in a fixed cell", "program": "dft", "known_error": "In 25 pure metals the vacancy's energy was 0.3 eV from the measured one on average and up to 1.1 eV off; no alloy or metallic compound was checked, and of magnetic compounds only two oxides, whose O vacancies were 0.3 and 0.9 eV too high."}, "notes": ["It is in a supercell of 96 atoms that repeats every 10.4 Å.", "In the compound the chemical potential of Ni is at most its element's, and wherever it is lower, the vacancy costs less by as much.", "An element's sites are numbered in the order in which the structure lists them."], "structure": {"cell": {"a": 5.175, "b": 3.358, "c": 11.275, "beta": 90.07}, "sites": [["Ni", "2e", 0.0057, 0.25, 0.0925], ["Ni", "2e", 0.0125, 0.25, 0.592], ["Ni", "2e", 0.4964, 0.25, 0.6533], ["Ni", "2e", 0.5126, 0.25, 0.1521], ["Ge", "2e", 0.1838, 0.25, 0.2921], ["Si", "2e", 0.183, 0.25, 0.7939], ["Si", "2e", 0.6801, 0.25, 0.9586], ["Si", "2e", 0.6818, 0.25, 0.4604]], "relaxed_in": "r²SCAN", "starting_structure": "an ordered model of a disordered alloy, made by putting other elements into a structure from the Materials Project or the Crystallography Open Database and relaxing it with the learned potential PET-OMat"}, "values": {"formation_energy_with_its_atom_put_in_its_element_eV": 1.8, "the_same_with_no_atom_moved_eV": 2.02, "element_as": "ferromagnetic fcc Ni (space group Fm-3m)", "change_of_net_moment_muB": 0.0}, "ground_state": {"method": "r²SCAN", "program": "dft", "energy_above_hull_meV_per_atom": 23, "magnetic_order": "none"}, "notes_on_the_results": {"notes": ["Of the sites that DFT relaxed, the cheapest is Ni2.", "Relaxing moves the nearest atoms: 4 Si by 0.05 Å inwards on average; 2 Ge by 0.14 Å inwards on average; 3 Ni by 0.02 Å outwards on average.", "A learned potential (PET-OMat) gave DFT its first guesses, and found no other low minimum by pushing the atoms around this vacancy. Also relaxed: Ni3, 0.05 eV higher (its largest move is Si's 0.16 Å); Ni4, 0.10 eV higher (its largest move is Ge's 0.21 Å); Ni1, 0.16 eV higher (its largest move is Ge's 0.18 Å). Part of that comparison is only on the relaxation's coarser k-points."]}, "run_times": {"this_property": ["The learned potential PET-OMat, relaxations of a supercell with a vacancy (95 atoms, 4 defect positions): 2.7 min on 16 vCPUs (AMD EPYC).", "r²SCAN relaxation in a fixed cell, 5 runs (3×3×3 k-mesh): from 2.2 min (95 atoms, 4 steps) to 6.6 min (95 atoms, 5 steps) on 16 vCPUs, summing to 17 min.", "r²SCAN single point, 16 runs: from 26 s (16 atoms, 864 k-points) to 7.5 min (95 atoms, 144 k-points) on 16 vCPUs (AMD EPYC), summing to 63 min.", "r²SCAN single point (16 atoms, 162 k-points): 23 s on 4 vCPUs (AMD EPYC).", "Together these used 22 vCPU-hours.", "Its runs, timed or not, include those on the perfect crystal, but not any shared ones behind its element's energy."]}}